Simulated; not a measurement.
{"formula": "WCrMnAl", "space_group": "F-43m", "property": "magnetic ground state among collinear orders", "method": {"name": "r²SCAN", "program": "dft", "known_error": "On metals of V to Ni other than oxides and halides in our tests, it told rightly whether a magnet has a net moment or is an antiferromagnet in 82 of 96, made strong magnets' net moments 14% too large on average, and gave moments to 13 of 22 that have no magnetic order. Its competing phases and elements may have used any of our builds. Put on one zero, their energies agreed within 0.13 meV per atom in nine of ten, but about one magnetic run in fifty ended in another state."}, "notes": ["The moments are spins alone, and a site's is that within a sphere whose radius is about 0.4 of its atom's shortest bond.", "The values with spin–orbit coupling rest on a further run, with no atom moved and the spins started along c. All the others leave it out.", "Moments that are too large can reverse the polarisation's sign, as they do in iron.", "r²SCAN puts the magnetic metals Cr, Fe and Co too low in energy beside many of their compounds, so one that has been made can seem unstable, most of all where that element is among its competing phases.", "In our tests r²SCAN made most magnetic metals' net moments too large, a few by over half. A weak moment can be several times too large, and even a large one may not be real."], "caution": "Some of these results are doubtful; see the notes after them.", "values": {"magnetic_order": "ferrimagnetic", "kind_of_order_is_decided_in_this_method": true, "net_moment_μB_per_formula_unit": 2.01, "magnetisation_T": 0.45, "site_moments_μB": {"W": -0.55, "Cr": 1.49, "Mn": 1.2}, "spin_polarisation_at_fermi_level_percent": -98, "with_spin_orbit": {"sizes_of_spin_moments_μB": {"W": 0.54, "Cr": 1.49, "Mn": 1.21}, "net_spin_moment_μB_per_formula_unit": 2.02}, "without_it_on_the_same_k_points": {"sizes_of_spin_moments_μB": {"W": 0.55, "Cr": 1.49, "Mn": 1.2}, "net_spin_moment_μB_per_formula_unit": 2.01}, "list_of_orders": [{"order": "the ground state's order (spins opposed in all of the Cr–W pairs at 2.57 Å and none of the Cr–Mn pairs at 2.97 Å)", "energy_meV_per_magnetic_atom": 0}, {"order": "spins opposed in 3/4 of the Cr–W pairs at 2.57 Å and half of the Cr–Mn pairs at 2.97 Å (0.2 μB on W, 0.7 μB on Cr and 2.2 μB on Mn)", "energy_meV_per_magnetic_atom": 100}, {"order": "spins opposed in 2/3 of the Cr–Mn pairs at 2.97 Å (no moment on W, 0.6 μB on Cr and 2.3 μB on Mn)", "energy_meV_per_magnetic_atom": 105}]}, "structure": {"cell": {"a": 5.938}, "sites": [["W", "4a", 0, 0, 0], ["Cr", "4c", 0.25, 0.25, 0.25], ["Mn", "4d", 0.75, 0.75, 0.75], ["Al", "4b", 0.5, 0.5, 0.5]], "relaxed_in": "r²SCAN", "starting_structure": "a calculated one from the Open Quantum Materials Database"}, "ground_state": {"method": "r²SCAN", "program": "dft", "energy_above_hull_meV_per_atom": 128}, "notes_on_the_results": {"notes": ["By their coarse meshes of k-points, the list's energies can be several meV off.", "The polarisation is averaged over about 0.1 eV, and is negative since it favours the minority spin.", "This is the lowest state found from 15 collinear starts. The list's distances and energies, per Cr or Mn atom, are from rougher runs with fewer k-points, on the structure relaxed from parallel spins. With the two compared states relaxed and with the full k-points, this state lies 63 meV per Cr or Mn atom below the state whose large Cr and Mn spins are parallel. The list leaves out the state without moments, which lies at +253.", "It isn't a half-metal: the majority spin has a gap of 0.39 eV, but the Fermi level lies 0.17 eV above it."]}}